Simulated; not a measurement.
{"formula": "NaP", "space_group": "P2_12_12_1", "property": "electric field gradients and quadrupole couplings", "method": {"name": "r²SCAN", "program": "dft", "known_error": "In our tests on 74 crystals, 83 quadrupole couplings of various elements lay typically 10% from the measured ones, and within 25% four times in five, though small ones can be far off."}, "notes": ["The gradients are for atoms at rest. Vzz is the tensor's principal value of largest size. A coupling is the size of eQVzz/h, for the isotope's tabulated quadrupole moment Q (Stone, IAEA, INDC(NDS)-0833, 2021). A site's number counts its element's sites in the structure's order.", "The remaining notes are on the crystal's structure and ground state.", "The gap in r²SCAN is typically 20 to 30% too narrow, by our tests."], "caution": "Some of these results are doubtful; see the notes after them.", "structure": {"cell": {"a": 5.605, "b": 6.02, "c": 10.084}, "sites": [["Na", "4a", 0.1149, 0.1125, 0.4185], ["Na", "4a", 0.1557, 0.3349, 0.7843], ["P", "4a", 0.1121, 0.5566, 0.5338], ["P", "4a", 0.1543, 0.1798, 0.1166]], "relaxed_in": "r²SCAN", "starting_structure": "a measured one from the Crystallography Open Database"}, "values": {"sites": {"Na1": {"Vzz_1e21_V_per_m2": 0.52, "asymmetry": 0.56, "Vzz_axis": "at 74° to its shortest bond (to P)", "isotope": "23Na", "quadrupole_coupling_size_MHz": 1.3, "highest_NQR_line_MHz": 0.684}, "Na2": {"Vzz_1e21_V_per_m2": -0.8, "asymmetry": 0.84, "Vzz_axis": "towards a neighbouring P", "isotope": "23Na", "quadrupole_coupling_size_MHz": 2.02, "highest_NQR_line_MHz": 1.13}, "P1": {"Vzz_1e21_V_per_m2": -9.97, "asymmetry": 0.85}, "P2": {"Vzz_1e21_V_per_m2": -10.4, "asymmetry": 0.82}}}, "ground_state": {"method": "r²SCAN", "program": "dft", "energy_above_hull_meV_per_atom": 0, "magnetic_order": "none"}, "notes_on_the_results": {"notes": ["Where the asymmetry is near 1, Vzz's sign and axis say little."]}, "run_times": {"this_property": ["r²SCAN single point with electric field gradients (16 atoms, 120 k-points): 18 s on 4 vCPUs (AMD EPYC)."]}}